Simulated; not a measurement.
{"formula": "NaMgPuCl6", "space_group": "P-31c", "property": "relaxed structure and formation energy", "method": {"name": "r²SCAN+U (U = 1 eV on Pu)", "program": "dft", "known_error": "On 18 oxides and halides of Np and Pu in our tests, each left out of the fit of its elements' energies, it missed measured formation enthalpies by 0.04 eV per atom on average, but, partly against estimated enthalpies, it put some halides 0.05 to 0.27 too low."}, "notes": ["A learned potential took the relaxation's first steps, and DFT finished it. No distortion of lower symmetry was looked for, except any that an order of spins or orbitals brings, so the crystal may be unstable against one.", "The values with spin–orbit coupling rest on a further run, with no atom moved and the spins started along c. All the others leave it out.", "The hull is built from a list of measured and predicted phases of these elements, in the same method. Most of those were relaxed by a learned potential and then loosely by DFT, which in a few left the potential's cell as it was.", "The energies of the metals with a U, and of O₂, F₂ and Cl₂, each have a shift that is fitted to measured formation enthalpies.", "The density takes Pu's mass number as 244.", "The formation energy is relative to bcc Na, hcp Mg, Pu's fitted energy and Cl₂'s fitted energy.", "Our list of phases has no other structure of this formula, so none was compared.", "The moments on plutonium are the spins alone, without the orbital moment, which opposes the spin and is usually as large or larger. The real moments on plutonium, and their order, may be quite different, or they may vanish. With five 5f electrons plutonium's real moment is about 1 μB at most, and with six it is zero, so a larger spin here doesn't mean a larger real moment.", "Plutonium has no stable isotope, so this crystal is radioactive.", "The formation energy isn't corrected for spin–orbit coupling.", "In our tests on NpO₂ and PuO₂, the gap in r²SCAN+U was 0.9 to 1.4 eV too narrow (against the measured gaps in McCleskey et al., J. Appl. Phys. 113, 013515, 2013).", "With spin–orbit coupling a gap in r²SCAN+U is usually too narrow, so it needn't be nearer the real one than the gap without.", "r²SCAN+U can choose the wrong magnetic order, or give one to a crystal that really has none."], "caution": "Some of these results are doubtful; see the notes after them.", "values": {"formation_energy_eV_per_atom": -2.251, "energy_above_hull_meV_per_atom": 24, "band_gap_eV": 2.02, "gap_is_direct": true, "least_direct_gap_eV": 2.02, "density_g_per_cm3": 3.49, "volume_Å3_per_atom": 26.64, "magnetic_order": "ferromagnetic", "kind_of_order_is_decided_in_this_method": false, "net_moment_μB_per_formula_unit": 5.0, "band_gap_with_spin_orbit_eV": 1.89, "dimensions_of_bonding": 3, "is_polar": false, "nearest_neighbours_Å": {"Mg–Cl": 2.52, "Pu–Cl": 2.74, "Na–Cl": 2.86}, "neighbours": {"Na": "6 Cl at 2.86 Å [NaCl₆ octahedron]", "Mg": "6 Cl at 2.52 Å [MgCl₆ octahedron]", "Pu": "6 Cl at 2.74 Å [PuCl₆ octahedron, angles 80 to 95°]", "Cl": "1 Mg at 2.52 Å, 1 Pu at 2.74 Å and 1 Na at 2.86 Å"}, "shortest_distances_of_other_pairs_Å": {"Mg–Pu": 3.9}, "lowest_mixture_of_other_formulas": [{"formula": "PuCl3", "space_group": "P6_3/m", "share_of_atoms": 0.444, "formation_energy_eV_per_atom": -2.461, "structure_is_from": "the Materials Project"}, {"formula": "MgCl2", "space_group": "R-3m", "share_of_atoms": 0.278, "formation_energy_eV_per_atom": -2.148, "structure_is_from": "the Materials Project"}, {"formula": "Na6MgCl8", "space_group": "Fm-3m", "share_of_atoms": 0.278, "formation_energy_eV_per_atom": -2.103, "structure_is_from": "the Materials Project"}], "energy_above_that_mixture_meV_per_atom": 24}, "structure": {"cell": {"a": 6.76, "c": 12.118}, "sites": [["Na", "2b", 0, 0, 0], ["Mg", "2c", "1/3", "2/3", 0.25], ["Pu", "2d", "2/3", "1/3", 0.25], ["Cl", "12i", 0.0254, 0.364, 0.1313]], "relaxed_in": "r²SCAN+U (U = 1 eV on Pu)", "before_relaxation": {"source": "a calculated one from the Alexandria database", "space_group": "P-31c", "cell": {"a": 6.807, "c": 12.399}, "sites": [["Na", "2b", 0, 0, 0], ["Mg", "2c", "1/3", "2/3", 0.25], ["Pu", "2d", "2/3", "1/3", 0.25], ["Cl", "12i", 0.0227, 0.3656, 0.1338]]}}, "notes_on_the_results": {"notes": ["The lowest orders that were compared lie within 1 meV per magnetic atom of each other, so in this method the crystal would order only below about 10 K, if at all, unless other pairs of spins couple more strongly.", "Through its 6 Cl, Na shares corners with 6 Mg and 6 Pu. Through its 6 Cl, Mg shares edges with 3 Pu, and corners with 6 Na. Through its 6 Cl, Pu shares edges with 3 Mg, and corners with 6 Na.", "The magnetic order is undecided, since the lowest states are too close to rank with confidence.", "An order of the f orbitals strains the crystal by up to 0.3%, which is averaged out in the structure that is given.", "Occupations of the f shells' natural orbitals, out of 1 for each spin, with U = 1 eV on Pu: Pu, majority 1.00, 0.99 × 4, 0.08, 0.06 and minority 0.05, 0.04, 0.03, 0.02, 0.01 × 2, 0.00. These 5f orbitals are found without spin–orbit coupling, which would mix them, so the real states are combinations of them.", "The electrons with a U may settle in several states, and this is the lowest that a search found in this cell. The orbitals with a U have less symmetry than the starting structure, and the atoms were free to follow.", "The band gap is direct, at L. Both edges of the gap belong to the majority spin. The conduction bands are as low at M, to within 0.01 eV."]}, "run_times": {"relaxation_and_ground_state": ["The learned potential PET-OMat, first guess at the structure, which DFT may not use (18 atoms): 9 s on 4 vCPUs (AMD EPYC).", "r²SCAN+U single point, 15 runs (18 atoms, spin-polarised): from 34 s (12 k-points, light settings) to 16 min (32 k-points) on 4 vCPUs (Intel Xeon), summing to 58 min.", "r²SCAN+U single point, 8 runs (36 atoms, 12 k-points, spin-polarised, light settings): 23 to 38 s each on 16 vCPUs (Intel Xeon), summing to 4.0 min.", "r²SCAN+U search for the lowest filling of the orbitals, 3 runs (18 atoms, 12 k-points, spin-polarised, light settings): 38 s to 13 min each on 4 vCPUs (Intel Xeon), summing to 17 min.", "r²SCAN+U relaxation, 5 runs (18 atoms, spin-polarised): from 79 s to 4.0 min (both of those: 96 k-points, 2 steps) on 16 vCPUs, summing to 12 min.", "r²SCAN+U single point with band energies, 3 runs (18 atoms, spin-polarised): from 44 s (18 k-points, bands at 16 k-points) to 1.9 min (96 k-points, bands at 58 k-points) on 16 vCPUs (Intel Xeon), summing to 4.5 min.", "r²SCAN+U+SOC single point with band energies, 2 runs (18 atoms, 18 k-points): 4.6 min (bands at 16 k-points) and 35 min (with a search for the band edges over many further k-points) on 16 vCPUs (Intel Xeon).", "Together these used 21 vCPU-hours."]}}